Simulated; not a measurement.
{"formula": "La3RhSi3", "space_group": "C2/m", "property": "altermagnetism and spin splitting", "method": {"name": "r²SCAN", "program": "dft", "known_error": "Its classing of a given order agreed with a second analysis for all 137 antiferromagnets in our tests, so it is as sure as the calculated order and structure."}, "notes": ["In the calculated order, spins are parallel out to 3.78 Å, and opposed in all of the La2–La2 pairs at 3.87 Å and in none at 3.90 Å. An element's sites are numbered as they come in the structure. The real crystal's pattern can be another."], "caution": "The crystal's structure or ground state is in some doubt; see the notes after the results.", "structure": {"cell": {"a": 11.452, "b": 4.355, "c": 14.138, "beta": 108.87}, "sites": [["La", "4i", 0.0241, 0, 0.3881], ["La", "4i", 0.1111, 0, 0.9219], ["La", "4i", 0.2429, 0, 0.2276], ["Rh", "4i", 0.2621, 0, 0.6145], ["Si", "4i", 0.3168, 0, 0.459], ["Si", "4i", 0.4081, 0, 0.9256], ["Si", "4i", 0.4547, 0, 0.7666]], "relaxed_in": "r²SCAN", "starting_structure": "a calculated one from the Alexandria database"}, "values": {"is_altermagnet": false, "largest_spin_moment_within_a_sphere_μB": 0.15}, "ground_state": {"method": "r²SCAN", "program": "dft", "energy_above_hull_meV_per_atom": 55, "magnetic_order": "antiferromagnetic", "kind_of_order_is_decided_in_this_method": false}, "notes_on_the_results": {"notes": ["It isn't an altermagnet, since a translation takes one spin's atoms to the other's, which makes the two spins' bands the same at every k-point. None of the orders that were searched is one.", "The remaining notes are on the crystal's structure and ground state.", "Another structure of this formula, one built by analogy in space group C2/m too but with its atoms arranged differently, lies 8 meV per atom below the crystal.", "The magnetic order is undecided, since the lowest states are too close to rank with confidence. DFT often gives a metal weak moments that the real one lacks, so this one's may not be real."]}}